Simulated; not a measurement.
{"fragment": "C", "formula": "C", "covered_by": "N*, 17 in the cell, or 14.6 a nm²", "face": "Al₃Sc(111)", "about": "Part of a network of reactions for the thermal atomic layer deposition of Al3Sc on itself. The slab was cut from the crystal at rev-vdW-DF2's lattice (a = 4.094 Å), and is 7.3 Å thick, with its lowest 50% of atoms held and Al and Sc outermost. In rev-vdW-DF2 it had the lowest surface energy of 9 endings of 5 low-index faces that aren't polar, each in its smallest cell, at chemical potentials midway between those of the film's equilibria with its two neighbouring solids. In rev-vdW-DF2's tests of this slab with Cl, CO and an adatom, a finer k-mesh than the energies' moved an energy of adsorption by up to 0.03 eV (2.3%), a wider cell (where the site was the same) by 0.04 eV (2.8%), and more held layers by 0.11 eV (7.6%), where the percentages are of those energies' mean size.", "method": "Plane-wave PAW DFT in our DFT code. rev-vdW-DF2 made the structures and vibrations, from starts that learned potentials proposed, and r²SCAN+rVV10, optB88-vdW and RPBE are single points on those structures. optB88-vdW is close kin to rev-vdW-DF2, so their agreement shows little. RPBE has no dispersion, so it binds large fragments too weakly, to the slab and to each other. A star marks what is adsorbed. Energies are electronic, with no zero-point energy unless they say so. PET-MAD ran with D3 dispersion. The slab is Al48Sc16, with its lowest 32 atoms held, in a cell of 1.16 nm² by 22.5 Å, with a dipole correction. Its k-mesh is 2×2 shifted for structures and 3×3 shifted for energies, which are extrapolated from a Gaussian smearing of 0.2 eV. Each energy had a search for lower electronic states. rev-vdW-DF2's also tested for a magnet, and the other methods have spin only where it found one. In a bond or a structure the slab's atoms are marked (s) and the layer's (l), and z is from the slab's highest atom under the layer alone. Atoms count as bonded within 1.22 times the sum of their covalent radii plus 0.1 Å, and hollows of different stacking aren't told apart. Wavenumbers are with the slab held still, so by the reduced mass the stretch of a bond to one of its atoms is too low, by up to about half where that atom is much the lighter. The layer is held still too, so the stretch of a heavy atom's bond to one of its light atoms can be several times too low. The layer's copies are spectators, and whatever the equation names is added to them. Every structure has that same count, which stay whole on the slab but are arranged anew, and its energy is taken against the layer alone, as its own search arranged it, which needn't be the lowest way. What is added can squeeze the spectators into the rest of a small cell, which can cost more than on a wide face at this coverage. Only a metal atom that is added, bare or in a complex, may bond to spectators, and not if one of its ligands is their like. Any other bond to one counts as another species, and so as another step. Whether such a layer would form, or last at a process's temperature, isn't tested here.", "the_layer_alone_in_rev-vdW-DF2": {"copies_by_their_bonds": {"N to 3 Al and 1 Sc": 6, "N to 2 Al and 1 Sc": 6, "N to 3 Al and 2 Sc": 4, "N to 3 Al": 1}, "copies_under_a_slab_atom": 8, "it_rebuilds_the_face": "It moves atoms of the slab by up to about 1.7 Å."}, "known_errors": ["Against 9 binding energies of H, O and small molecules on Ru, Rh and Ir, derived from measurements, the mean absolute error was 0.33 eV (29% of the mean size) in rev-vdW-DF2, 0.49 (43%) in r²SCAN+rVV10, 0.33 (29%) in optB88-vdW and 0.29 (25%) in RPBE. In rev-vdW-DF2, all of them were too strong. RPBE's error is mostly that of NH₃ and two alkanes, which it binds too weakly or not at all. In rev-vdW-DF2, 7 differences between them of over 0.2 eV (0.61 on average) were 25% off, and 100% had the right sign. So rev-vdW-DF2 missed our pass mark (0.2 eV and 25%, with differences under 50% off and 85% right in sign). Trends between faces are barely tested. No measured case had a halogen, a precursor or a large ligand, or was on Mo or a compound.", "That check is of clean faces. Among spectators only two values were checked, water's binding among O on Ru and CO's barrier to burning among O on Rh (with 0.44 of a layer, against the measured 0.5), and the mean absolute error was 0.18 eV (20% of the mean size) in rev-vdW-DF2, 0.33 (37%) in r²SCAN+rVV10, 0.18 (21%) in optB88-vdW and 0.27 (30%) in RPBE. These are too few for a pass.", "A lower arrangement may exist. A fragment that is no step's reactant has seldom had such a start.", "Of 161 random states and tops on covered faces, a search twice as long from another seed found one lower by over 0.1 eV for 29 (18%), by 1.12 eV at most, and only a higher one for 25. It found one for 1 of the 2 that had none.", "In 14 random cases with no spin in the narrower cells, VASP's r²SCAN+rVV10 gave the saddles' heights over their two ends within 0.008 eV of this program's on average (1.0% of their mean size), and 0.04 eV at worst."], "search": "The learned potential PET-MAD relaxed 60 starts, and then 64 changes to the lowest. One more had DFT's state on the clean face, held while the spectators settled. Some were set aside, as two spectators came within bonding distance (36 starts); it bonded to a spectator (17 starts); one of the slab's atoms left its site (1 start). Another learned potential relaxed the lowest again. DFT relaxed 3 of the proposed structures.", "reaction": "CH4(g) → C* + 2 H2(g)", "its_energy_eV": {"covered": {"rev-vdW-DF2": 0.68, "r²SCAN+rVV10": 0.87, "optB88-vdW": 0.48, "RPBE": 0.63, "range": "0.39 eV, 59% of their mean size (0.39 eV without RPBE)", "signs": "agree"}, "clean": {"rev-vdW-DF2": 1.32, "r²SCAN+rVV10": 1.51, "optB88-vdW": 1.24, "RPBE": 1.84}}, "rise_from_the_clean_face_eV": {"rev-vdW-DF2": -0.64, "r²SCAN+rVV10": -0.64, "optB88-vdW": -0.75, "RPBE": -1.21, "range": "0.57 eV, 70% of their mean size (0.11 eV without RPBE)", "signs": "agree"}, "in_rev-vdW-DF2": {"bonded": "C to 3 Al and 3 Sc", "bonded_on_the_clean_face": "C to 4 Al and 2 Sc", "bonds_to_the_slab_Å": {"C1–Al(s)": [2.04, 2.07, 2.19], "C1–Sc(s)": [2.2, 2.55, 2.65]}, "bader_charge_e": -2.6, "work_function_eV": {"the_layer_alone": 4.52, "with_it": 4.5}, "wavenumbers_cm-1": "434 486 622", "to_the_nearest_spectators_Å": ["C1–N(l) 2.99", "C1–N(l) 3.02", "C1–N(l) 3.11"], "structure_Å": "C1 0.00 0.00 -0.65; Sc(s) 0.96 -0.37 -2.59; Sc(s) 0.36 2.63 -0.48; Sc(s) -1.78 -1.78 -1.05; Al(s) 0.98 -1.91 -0.25; Al(s) -1.79 0.76 -0.05; Al(s) 1.72 0.38 0.45; N(l) -0.53 -2.84 0.14; N(l) 2.51 -1.22 0.52; N(l) -1.58 2.53 0.21"}, "doubts": ["Some of these results are doubtful; see the notes after them."], "notes_on_the_results": {"doubts": ["C*, with the layer, moves an atom of the slab by about 2.2 Å, so it doesn't simply lie on the face as that was cut.", "C* on the clean face has an atom of C sunk below the slab's outer ones, and lies 0.60 eV in rev-vdW-DF2 under its lowest pose without that. Sites under a face weren't sought, so another face's or fragment's may have been missed."]}, "run_times": ["a search for a fragment's layers with the learned potential PET-MAD (84 atoms): 2,096 s on 16 vCPUs (AMD EPYC).", "anneals by molecular dynamics, and relaxations with a learned potential, and not DFT (81 atoms): 100 s on one shared H100.", "relaxations with a learned potential, and not DFT, 2 runs (81 to 82 atoms): 1 s each on one shared H100.", "rev-vdW-DF2 relaxation of a slab in our DFT code, 8 runs (81 to 82 atoms): 51 to 182 s each on 16 vCPUs (AMD EPYC, Intel Xeon).", "rev-vdW-DF2 single point on a slab in our DFT code, with a search for lower electronic states, 3 runs (81 to 82 atoms): 23 to 333 s each on 16 vCPUs (AMD EPYC, Intel Xeon).", "a search for a fragment's poses with the learned potential PET-MAD (65 atoms): 92 s on 16 vCPUs (AMD EPYC).", "a search for a fragment's poses among spectators with the learned potential PET-MAD (82 atoms): 415 s on 16 vCPUs (Intel Xeon).", "a search for spectators' places around a held fragment with the learned potential PET-MAD (82 atoms): 249 s on 16 vCPUs (AMD EPYC).", "r²SCAN+rVV10 single point on a slab in our DFT code, with a search for lower electronic states, 2 runs (81 to 82 atoms): 79 to 123 s each on 16 vCPUs (AMD EPYC, Intel Xeon).", "optB88-vdW single point on a slab in our DFT code, with a search for lower electronic states, 2 runs (81 to 82 atoms): 36 to 42 s each on 16 vCPUs (AMD EPYC).", "RPBE single point on a slab in our DFT code, with a search for lower electronic states, 2 runs (81 to 82 atoms): 23 to 35 s each on 16 vCPUs (AMD EPYC).", "rev-vdW-DF2 force constants of an adsorbate by finite differences in our DFT code (82 atoms): 64 s on 16 vCPUs (AMD EPYC)."]}